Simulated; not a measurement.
{"formula": "BaZn2In", "space_group": "R3m", "property": "electric field gradients and quadrupole couplings", "method": {"name": "r²SCAN", "program": "dft", "known_error": "In our tests on 74 crystals, 83 quadrupole couplings of various elements lay typically 10% from the measured ones, and within 25% four times in five, though small ones can be far off."}, "notes": ["The gradients are for atoms at rest. Vzz is the tensor's principal value of largest size. A coupling is the size of eQVzz/h, for the isotope's tabulated quadrupole moment Q (Stone, IAEA, INDC(NDS)-0833, 2021). A site's number counts its element's sites in the structure's order.", "Spin–orbit coupling is left out, which can move the gradients at and beside In. In our tests it moved some heavy elements' by next to nothing, and Bi's in Bi₂Se₃ by over half."], "caution": "Some of these results are doubtful; see the notes after them.", "structure": {"cell": {"a": 4.469, "c": 18.954}, "sites": [["Ba", "3a", 0, 0, 0], ["Zn", "3a", 0, 0, 0.1984], ["Zn", "3a", 0, 0, 0.5319], ["In", "3a", 0, 0, 0.798]], "relaxed_in": "r²SCAN", "starting_structure": "a calculated one from the Alexandria database"}, "values": {"sites": {"Ba": {"Vzz_1e21_V_per_m2": -6.08, "asymmetry": 0.0, "isotope": "137Ba", "quadrupole_coupling_size_MHz": 34.7, "highest_NQR_line_MHz": 17.3}, "Zn1": {"Vzz_1e21_V_per_m2": 4.96, "asymmetry": 0.0, "isotope": "67Zn", "quadrupole_coupling_size_MHz": 14.6, "highest_NQR_line_MHz": 4.39}, "Zn2": {"Vzz_1e21_V_per_m2": 3.53, "asymmetry": 0.0, "isotope": "67Zn", "quadrupole_coupling_size_MHz": 10.4, "highest_NQR_line_MHz": 3.12}, "In": {"Vzz_1e21_V_per_m2": -1.55, "asymmetry": 0.0, "Vzz_axis": "along c", "isotope": "115In", "quadrupole_coupling_size_MHz": 28.8, "highest_NQR_line_MHz": 4.81}}}, "ground_state": {"method": "r²SCAN", "program": "dft", "energy_above_hull_meV_per_atom": 120, "magnetic_order": "none"}, "notes_on_the_results": {"notes": ["By Löwdin's projections, In's p orbital along the axis of Vzz holds 0.93 electrons, and the two across it 0.96 each on average. These counts move charge from anions to cations, so they compare only between sites with like neighbours, and to about 0.03 electron. In our tests an imbalance of under 0.2 electron followed the gradient poorly.", "At Ba, Zn1 and Zn2, a coarser mesh of k-points may change the gradient by up to a quarter, or by 0.04 × 10²¹ V/m² where it is small."]}, "run_times": {"this_property": ["r²SCAN single point with electric field gradients, 2 runs (4 atoms): 8 s (4,000 k-points) and 38 s (10,584 k-points) on 16 vCPUs.", "r²SCAN single point (4 atoms, 2,048 k-points): 58 s on 4 vCPUs (Intel Xeon).", "Together these used 16 vCPU-minutes."]}}